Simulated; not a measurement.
{"formula": "Cs5GeAs3", "space_group": "Pnma", "property": "phonon spectrum", "method": {"name": "harmonic phonons by finite displacements in r²SCAN+rVV10", "program": "The DFT code for the forces and phonopy 4.13 for the interpolation, with our own scripts for the force constants and sums", "known_error": "In our tests of r²SCAN on insulators without moments, the highest optical frequency at Γ, without any longitudinal shift, was typically 1.3% from the measured one (91 crystals) and the entropy at 298 K 1.2% (62), with nine in ten within about 6 and 4%, but one soft polar mode was 30% too low."}, "notes": ["The force constants are from frozen waves at 8 distinct wavevectors, on a superlattice that is at least 12 Å across.", "The LO–TO splitting is from Born charges and ε∞ found by perturbation theory with r²SCAN.", "The optical frequencies at Γ are without the shift of the longitudinal modes.", "The sums over the modes are given whether or not the crystal survives to each temperature, and leave out anharmonicity and thermal expansion.", "An instability between the calculated wavevectors could be missed, as could a weak one to a uniform strain.", "The Debye temperature is that of a Debye spectrum with the same mean frequency, and can lie far from the usual one, which rests on the sound waves.", "The dispersion's lines are in the reciprocal axes of the conventional cell, and run from Γ up to the wave that doubles the primitive cell. A point with * is interpolated, which is least sure for the lowest branches, and can make a real mode imaginary. At ζ = 0 the longitudinal modes have their shift for that direction. Only the lowest and the highest modes are listed, and … stands for the rest.", "Wavevectors q are in the reciprocal axes of the conventional cell."], "caution": "The crystal's structure or ground state is in some doubt; see the notes after the results.", "values": {"has_imaginary_modes": false, "highest_frequency_cm-1": 291, "optical_frequencies_at_gamma_cm-1": [16, 21, 23, 25, 26, 30, 30, 30, 32, 32, 32, 35, 36, 36, 37, 38, 39, 39, 40, 43, 45, 46, 46, 47, 47, 48, 52, 53, 54, 54, 55, 56, 57, 58, 58, 59, 60, 61, 63, 63, 63, 64, 65, 65, 66, 66, 67, 67, 67, 70, 70, 71, 71, 72, 73, 74, 74, 74, 75, 76, 77, 78, 78, 79, 80, 80, 82, 83, 84, 85, 87, 87, 88, 89, 91, 91, 92, 93, 93, 95, 96, 111, 112, 116, 116, 122, 122, 124, 124, 139, 139, 139, 140, 205, 205, 206, 206, 271, 272, 276, 278, 279, 280, 286, 289], "highest_longitudinal_frequency_at_gamma_cm-1": 291, "frequencies_at_zone_boundary_cm-1": {"q = (0, 0, 1/2)": [12, 12, 14, 14, 23, 23, 28, 28, 29, 29, 29, 29, 33, 33, 34, 34, 35, 35, 38, 38, 41, 41, 43, 43, 44, 44, 48, 48, 51, 51, 54, 54, 57, 57, 57, 57, 58, 58, 58, 58, 62, 62, 63, 63, 63, 63, 65, 65, 67, 67, 68, 68, 69, 69, 71, 71, 72, 72, 74, 74, 76, 76, 79, 79, 79, 79, 81, 81, 83, 83, 83, 83, 87, 87, 88, 88, 89, 89, 94, 94, 94, 94, 95, 95, 111, 111, 116, 116, 123, 123, 124, 124, 139, 139, 140, 140, 206, 206, 206, 206, 271, 271, 278, 278, 282, 282, 291, 291], "q = (1/2, 0, 0)": [12, 12, 16, 16, 25, 25, 27, 27, 29, 29, 30, 30, 34, 34, 35, 35, 37, 37, 39, 39, 42, 42, 43, 43, 43, 43, 46, 46, 48, 48, 48, 48, 53, 53, 58, 58, 59, 59, 60, 60, 61, 61, 61, 61, 64, 64, 66, 66, 66, 66, 69, 69, 70, 70, 70, 70, 72, 72, 74, 74, 77, 77, 79, 79, 80, 80, 81, 81, 84, 84, 85, 85, 86, 86, 88, 88, 91, 91, 92, 92, 92, 92, 96, 96, 112, 112, 116, 116, 122, 122, 124, 124, 139, 139, 140, 140, 205, 205, 206, 206, 274, 274, 278, 278, 284, 284, 287, 287], "q = (1/2, 0, 1/2)": [19, 19, 21, 21, 22, 22, 23, 23, 29, 29, 30, 30, 36, 36, 36, 36, 37, 37, 38, 38, 41, 41, 41, 41, 43, 43, 44, 44, 48, 48, 50, 50, 54, 54, 58, 58, 58, 58, 59, 59, 61, 61, 62, 62, 63, 63, 66, 66, 67, 67, 70, 70, 70, 70, 70, 70, 73, 73, 74, 74, 75, 75, 77, 77, 82, 82, 83, 83, 83, 83, 84, 84, 87, 87, 88, 88, 91, 91, 92, 92, 95, 95, 95, 95, 112, 112, 116, 116, 123, 123, 124, 124, 139, 139, 140, 140, 205, 205, 206, 206, 273, 273, 278, 278, 283, 283, 289, 289], "q = (0, 1/2, 1/2)": [24, 24, 26, 26, 28, 28, 33, 33, 34, 34, 35, 35, 36, 36, 37, 37, 39, 39, 40, 40, 41, 41, 42, 42, 48, 48, 49, 49, 51, 51, 53, 53, 53, 53, 56, 56, 56, 56, 57, 57, 60, 60, 61, 61, 64, 64, 66, 66, 69, 69, 71, 71, 72, 72, 73, 73, 76, 76, 77, 77, 79, 79, 79, 79, 81, 81, 82, 82, 83, 83, 84, 84, 88, 88, 91, 91, 93, 93, 94, 94, 96, 96, 97, 97, 109, 109, 110, 110, 120, 120, 120, 120, 140, 140, 141, 141, 204, 204, 204, 204, 272, 272, 274, 274, 276, 276, 277, 277], "q = (0, 1/2, 0)": [24, 24, 26, 26, 29, 29, 31, 31, 33, 33, 34, 34, 36, 36, 38, 38, 38, 38, 41, 41, 42, 42, 46, 46, 48, 48, 48, 48, 50, 50, 53, 53, 54, 54, 55, 55, 55, 55, 58, 58, 60, 60, 61, 61, 62, 62, 66, 66, 68, 68, 70, 70, 73, 73, 75, 75, 75, 75, 78, 78, 79, 79, 80, 80, 82, 82, 82, 82, 83, 83, 85, 85, 87, 87, 87, 87, 93, 93, 94, 94, 96, 96, 100, 100, 109, 109, 110, 110, 120, 120, 120, 120, 140, 140, 141, 141, 204, 204, 204, 204, 272, 272, 274, 274, 276, 276, 277, 277], "q = (1/2, 1/2, 0)": [25, 25, 25, 25, 30, 30, 30, 30, 34, 34, 34, 34, 38, 38, 38, 38, 40, 40, 40, 40, 44, 44, 44, 44, 47, 47, 47, 47, 51, 51, 51, 51, 53, 53, 53, 53, 56, 56, 56, 56, 60, 60, 60, 60, 66, 66, 66, 66, 70, 70, 70, 70, 74, 74, 74, 74, 76, 76, 76, 76, 79, 79, 79, 79, 82, 82, 82, 82, 84, 84, 84, 84, 87, 87, 87, 87, 94, 94, 94, 94, 97, 97, 97, 97, 110, 110, 110, 110, 120, 120, 120, 120, 141, 141, 141, 141, 204, 204, 204, 204, 273, 273, 273, 273, 277, 277, 277, 277], "q = (1/2, 1/2, 1/2)": [26, 26, 26, 26, 30, 30, 30, 30, 34, 34, 34, 34, 37, 37, 37, 37, 41, 41, 41, 41, 43, 43, 43, 43, 47, 47, 47, 47, 49, 49, 49, 49, 55, 55, 55, 55, 56, 56, 56, 56, 60, 60, 60, 60, 66, 66, 66, 66, 70, 70, 70, 70, 73, 73, 73, 73, 76, 76, 76, 76, 79, 79, 79, 79, 83, 83, 83, 83, 84, 84, 84, 84, 89, 89, 89, 89, 94, 94, 94, 94, 96, 96, 96, 96, 110, 110, 110, 110, 120, 120, 120, 120, 141, 141, 141, 141, 204, 204, 204, 204, 273, 273, 273, 273, 277, 277, 277, 277]}, "dispersion_cm-1": {"(ζ, 0, 0)": {"ζ = 0": [0, 0, 0, 16, 21, 23, 25, 26, 30, 30, 31, 31, 32, 32, 35, 36, 36, "…", 279, 280, 284, 286, 290], "ζ = 1/4*": [6, 8, 14, 17, 21, 24, 25, 26, 28, 29, 31, 32, 32, 33, 36, "…", 278, 282, 284, 286, 289], "ζ = 1/2": [12, 12, 15, 15, 25, 25, 27, 27, 29, 29, 30, 30, 34, 34, 35, 35, 37, 37, 39, 39, 42, 42, 43, 43, 43, 43, 46, 46, 48, 48, 48, 48, "…", 206, 206, 274, 274, 278, 278, 284, 284, 287, 287]}, "(0, ζ, 0)": {"ζ = 0": [0, 0, 0, 16, 21, 23, 25, 26, 30, 30, 31, 31, 32, 32, 35, 36, 36, "…", 278, 279, 280, 286, 289], "ζ = 1/4*": [18, 19, 20, 24, 25, 27, 27, 28, 28, 30, 32, 32, 34, 35, 35, "…", 277, 277, 278, 281, 284], "ζ = 1/2": [24, 24, 26, 26, 29, 29, 31, 31, 33, 33, 33, 33, 36, 36, 38, 38, 38, 38, 41, 41, 42, 42, 46, 46, 48, 48, 48, 48, 50, 50, "…", 204, 204, 272, 272, 274, 274, 276, 276, 277, 277]}, "(0, 0, ζ)": {"ζ = 0": [0, 0, 0, 16, 21, 23, 25, 26, 30, 30, 31, 31, 32, 32, 35, 36, 36, "…", 278, 279, 286, 289, 291], "ζ = 1/4*": [6, 7, 12, 16, 19, 24, 26, 27, 29, 31, 31, 32, 32, 33, 34, 35, "…", 279, 279, 284, 290, 291], "ζ = 1/2": [12, 12, 13, 13, 23, 23, 28, 28, 29, 29, 29, 29, 33, 33, 35, 35, 35, 35, 38, 38, 41, 41, 43, 43, 44, 44, 48, 48, 51, 51, "…", 206, 206, 271, 271, 278, 278, 282, 282, 291, 291]}}, "density_of_states": {"bin_width_cm-1": 20, "percent_of_modes": [1, 15, 21, 22, 17, 4, 5, 2, 0, 0, 4, 0, 0, 6, 2]}, "mean_frequency_cm-1": 89, "mean_frequency_by_element_cm-1": {"Cs": 57, "Ge": 175, "As": 113}, "debye_temperature_of_the_mean_frequency_K": 171, "widest_gap_cm-1": 65, "branch_groups": [{"branches": 92, "range_cm-1": [0, 125], "kinetic_energy_percent": {"Cs": 65, "As": 31}}, {"branches": 4, "range_cm-1": [139, 141], "kinetic_energy_percent": {"Ge": 83, "As": 14}}, {"branches": 4, "range_cm-1": [204, 206], "kinetic_energy_percent": {"As": 98}}, {"branches": 8, "range_cm-1": [271, 291], "kinetic_energy_percent": {"Ge": 60, "As": 39}}], "zero_point_energy_meV_per_atom": 16.5, "vibrational_free_energy_meV_per_atom": {"50 K": 14, "100 K": 3, "200 K": -33, "298 K": -81, "600 K": -272, "1000 K": -586}, "vibrational_entropy_J_per_K_mol_atoms": {"50 K": 13.1, "100 K": 26.3, "200 K": 42.0, "298 K": 51.6, "600 K": 68.9, "1000 K": 81.6}, "isochoric_heat_capacity_J_per_K_mol_atoms": {"50 K": 16.1, "100 K": 21.3, "200 K": 23.8, "298 K": 24.4, "600 K": 24.8, "1000 K": 24.9}, "isochoric_specific_heat_at_298_K_J_per_g_K": 0.228, "mean_on_site_force_constant_N_per_m": {"Cs": 29, "Ge": 165, "As": 77}, "rms_displacement_along_one_axis_at_298_K_Å": {"Cs": 0.177, "Ge": 0.129, "As": 0.153}, "rms_displacement_along_one_axis_at_0_K_Å": {"Cs": 0.052, "Ge": 0.045, "As": 0.053}, "rms_displacement_by_axis_at_298_K_Å": {"Cs": {"a": 0.179, "b": 0.164, "c": 0.187}, "Ge": {"a": 0.126, "b": 0.123, "c": 0.136}, "As": {"a": 0.142, "b": 0.162, "c": 0.154}}}, "structure": {"cell": {"a": 14.494, "b": 6.025, "c": 15.837}, "sites": [["Cs", "4c", 0.0504, 0.25, 0.1587], ["Cs", "4c", 0.0644, 0.25, 0.4536], ["Cs", "4c", 0.1233, 0.25, 0.6876], ["Cs", "4c", 0.2786, 0.25, 0.2971], ["Cs", "4c", 0.3554, 0.25, 0.5503], ["Ge", "4c", 0.2614, 0.25, 0.9332], ["As", "4c", 0.0999, 0.25, 0.9135], ["As", "4c", 0.3098, 0.25, 0.0752], ["As", "4c", 0.369, 0.25, 0.8198]], "relaxed_in": "r²SCAN+rVV10", "starting_structure": "a measured one from the Crystallography Open Database"}, "ground_state": {"method": "r²SCAN+rVV10", "program": "dft", "energy_above_hull_meV_per_atom": 0, "magnetic_order": "none"}, "notes_on_the_results": {"notes": ["The zone's boundary is listed only where a wave doubles the cell. The softest mode there has 70% of its kinetic energy on Cs and 24% on As, and moves the atoms mostly along a.", "The remaining notes are on the crystal's structure and ground state.", "At its size, the gap in r²SCAN+rVV10 is typically 20 to 40% too narrow, by our tests, and can be under half the real one."]}, "run_times": {"this_property": ["r²SCAN+rVV10 single point, 149 runs: from 39 s (36 atoms, 48 k-points) to 5.9 min (72 atoms, 24 k-points) on 16 vCPUs, summing to 5.9 h.", "r²SCAN DFPT permittivity and Born charges with their ground state (36 atoms, 20 k-points, further k-points of its own for the field's response): 2.3 min on 16 vCPUs (AMD EPYC).", "phonopy, phonon spectrum and thermal properties from given force constants (36 atoms): 5 s on 4 vCPUs (AMD EPYC).", "phonopy, phonon density of states from given force constants (36 atoms): 2 s on 4 vCPUs (AMD EPYC).", "phonopy, phonon dispersion from given force constants (36 atoms): 2 s on 4 vCPUs (AMD EPYC).", "Together these used 95 vCPU-hours."]}}